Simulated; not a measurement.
{"formula": "YB6", "space_group": "Pm-3m", "property": "relaxed structure and ground state", "method": {"name": "rVV10", "program": "VASP 6.6.1", "in_general": "The crystal is relaxed with density functional theory in VASP, a plane-wave PAW code, using rVV10, a nonlocal van der Waals functional, with spin. DFT starts from a learned potential's guess (PET-MAD or PET-OMat) where that lies near the starting structure, and from the starting structure too where the guess goes far. A few collinear magnetic orders are tried wherever a moment survives, and the relaxation keeps the starting symmetry unless such an order lowers it. All this is at 0 K, for perfectly ordered crystals, without zero-point energy, spin–orbit coupling or a Hubbard U. VASP gives the energies, forces and stresses, and our own optimiser moves the atoms and the cell, with the stress corrected for the finite cutoff."}, "values": {"volume_Å3_per_atom": 9.85, "density_g_per_cm3": 3.7, "formation_energy_eV_per_atom": -0.4, "band_gap_eV": 0.0, "magnetic_order": "none"}, "structure": {"cell": {"a": 4.101}, "sites": [["Y", "1a", 0, 0, 0], ["B", "6f", 0.199, 0.5, 0.5]], "relaxed_in": "rVV10", "starting_structure": "a calculated one from the Materials Project", "before_relaxation": {"space_group": "Pm-3m", "cell": {"a": 4.09}, "sites": [["Y", "1a", 0, 0, 0], ["B", "6f", 0.1989, 0.5, 0.5]]}}, "notes_on_the_results": {"notes": ["Relaxed YB₆: space group Pm-3m, 7 atoms in the primitive cell, 9.85 Å³ per atom, 3.70 g/cm³", "Neighbours: Y has 24 B at 3.01 Å. B has 5 B (1 at 1.63 and 4 at 1.75 Å) and 4 Y at 3.01 Å.", "Formation energy: −0.400 eV per atom, from hcp Y (space group P6_3/mmc) and α-rhombohedral B (space group R-3m).", "Magnetism: no moments survive from a start with parallel spins.", "Band gap (rVV10): none, so it is a metal. The density of states at the Fermi level, averaged over about 0.1 eV, is 0.12 per eV per atom."]}, "run_times": {"this_calculation": ["VASP, rVV10 single point, 2 runs (7 atoms): 17 s (5×5×5 k-mesh, spin-polarised, light settings) and 40 s (686 k-points) on 16 vCPUs.", "The learned potential PET-OMat, finite-difference Hessian to precondition DFT's relaxation (7 atoms): 5 s on 4 vCPUs (AMD EPYC).", "VASP, rVV10 relaxation (7 atoms, 7×7×7 k-mesh, 3 steps): 52 s on 16 vCPUs (Intel Xeon).", "VASP, rVV10 single point with band energies (7 atoms, 686 k-points, bands at 78 k-points): 36 s on 16 vCPUs (AMD EPYC).", "Together these used 39 vCPU-minutes."]}}